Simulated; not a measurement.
{"formula": "KNa4CuO2Te", "space_group": "P4/mmm", "property": "electric field gradients and quadrupole couplings", "method": {"name": "r²SCAN", "program": "dft", "known_error": "In our tests on 74 crystals, 83 quadrupole couplings of various elements lay typically 10% from the measured ones, and within 25% four times in five, though small ones can be far off."}, "notes": ["The gradients are for atoms at rest. Vzz is the tensor's principal value of largest size. A coupling is the size of eQVzz/h, for the isotope's tabulated quadrupole moment Q (Stone, IAEA, INDC(NDS)-0833, 2021).", "Spin–orbit coupling is left out, which can move the gradients at and beside Te. In our tests it moved some heavy elements' by next to nothing, and Bi's in Bi₂Se₃ by over half.", "The remaining notes are on the crystal's structure and ground state.", "r²SCAN binds monovalent Cu in oxides too weakly against divalent Cu and the metal, by about 0.1 eV for each Cu atom in our test against measurement. So it makes Cu₂O unstable against CuO and Cu, though the real one is stable.", "r²SCAN puts Cu's and Ag's filled d levels too high, so such a compound's gap is typically 0.6 to 1.1 eV too narrow, and can close.", "With spin–orbit coupling a gap in r²SCAN is usually too narrow, so it needn't be nearer the real one than the gap without."], "values": {"sites": {"K": {"Vzz_1e21_V_per_m2": -1.91, "asymmetry": 0.0, "isotope": "39K", "quadrupole_coupling_size_MHz": 2.79, "highest_NQR_line_MHz": 1.4}, "Na": {"Vzz_1e21_V_per_m2": -2.47, "asymmetry": 0.1, "isotope": "23Na", "quadrupole_coupling_size_MHz": 6.21, "highest_NQR_line_MHz": 3.11}, "Cu": {"Vzz_1e21_V_per_m2": -9.33, "asymmetry": 0.0, "Vzz_axis": "along c (towards a neighbouring O)", "isotope": "63Cu", "quadrupole_coupling_size_MHz": 49.6, "highest_NQR_line_MHz": 24.8}, "O": {"Vzz_1e21_V_per_m2": 3.49, "asymmetry": 0.0, "isotope": "17O", "quadrupole_coupling_size_MHz": 2.16, "highest_NQR_line_MHz": 0.648}, "Te": {"Vzz_1e21_V_per_m2": 17.4, "asymmetry": 0.0}}}, "structure": {"cell": {"a": 4.772, "c": 8.792}, "sites": [["K", "1a", 0, 0, 0], ["Na", "4i", 0, 0.5, 0.2638], ["Cu", "1b", 0, 0, 0.5], ["O", "2g", 0, 0, 0.2977], ["Te", "1c", 0.5, 0.5, 0]], "relaxed_in": "r²SCAN", "starting_structure": "a calculated one from the Open Quantum Materials Database"}, "ground_state": {"method": "r²SCAN", "program": "dft", "energy_above_hull_meV_per_atom": 29, "magnetic_order": "none"}, "notes_on_the_results": {"notes": ["By Löwdin's projections, Cu's d orbitals hold 9.55 electrons, and dxy + dx²−y² − (dxz + dyz)/2 − dz² is +0.42, with z along the axis of Vzz. These counts move charge from anions to cations, so they compare only between sites with like neighbours, and to about 0.03 electron. A positive imbalance makes Vzz more positive, but uneven p orbitals, which aren't counted, often outweigh it."]}, "run_times": {"this_property": ["r²SCAN single point with electric field gradients (9 atoms, 192 k-points): 12 s on 4 vCPUs (Intel Xeon).", "r²SCAN single point (9 atoms, 192 k-points): 17 s on 4 vCPUs (Intel Xeon).", "Together these used 1.9 vCPU-minutes."]}}